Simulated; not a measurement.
{"formula": "Rb2MgGeBr6", "space_group": "Fm-3m", "property": "electric field gradients and quadrupole couplings", "method": {"name": "r²SCAN+rVV10", "program": "dft", "known_error": "In our tests on 74 crystals, 83 quadrupole couplings of various elements lay typically 10% from the measured ones, and within 25% four times in five, though small ones can be far off."}, "notes": ["The gradients are for atoms at rest. Vzz is the tensor's principal value of largest size. A coupling is the size of eQVzz/h, for the isotope's tabulated quadrupole moment Q (Stone, IAEA, INDC(NDS)-0833, 2021).", "The remaining notes are on the crystal's structure and ground state.", "The gap of a halide in r²SCAN+rVV10 is typically 25 to 35% too narrow, by our tests."], "structure": {"cell": {"a": 10.784}, "sites": [["Rb", "8c", 0.25, 0.25, 0.25], ["Mg", "4a", 0, 0, 0], ["Ge", "4b", 0.5, 0.5, 0.5], ["Br", "24e", 0.2453, 0, 0]], "relaxed_in": "r²SCAN+rVV10", "starting_structure": "a calculated one from the Alexandria database"}, "values": {"sites": {"Rb": {"Vzz_1e21_V_per_m2": 0.0}, "Mg": {"Vzz_1e21_V_per_m2": 0.0}, "Ge": {"Vzz_1e21_V_per_m2": 0.0}, "Br": {"Vzz_1e21_V_per_m2": 22.8, "asymmetry": 0.0, "Vzz_axis": "along ⟨100⟩ (along its bonds to Ge and Mg)", "isotope": "79Br", "quadrupole_coupling_size_MHz": 170, "highest_NQR_line_MHz": 85.1}}}, "ground_state": {"method": "r²SCAN+rVV10", "program": "dft", "energy_above_hull_meV_per_atom": 41, "magnetic_order": "none"}, "notes_on_the_results": {"notes": ["Among the atoms of Br, Vzz lies along 3 different directions.", "By Löwdin's projections, Br's p orbital along the axis of Vzz holds 1.72 electrons, and the two across it 1.94 each on average. These counts move charge from anions to cations, so they compare only between sites with like neighbours, and to about 0.03 electron. In our tests such counts followed large changes of a gradient, but not always those of about 10%."]}, "run_times": {"this_property": ["r²SCAN+rVV10 single point with electric field gradients (10 atoms, 5×5×5 k-mesh): 18 s on 4 vCPUs (Intel Xeon).", "r²SCAN+rVV10 single point (10 atoms, 5×5×5 k-mesh): 23 s on 4 vCPUs (Intel Xeon).", "Together these used 2.7 vCPU-minutes."]}}